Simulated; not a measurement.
{"formula": "Zr6RhIn2", "space_group": "P-62m", "property": "Bader charges", "method": {"name": "r²SCAN, with Bader's analysis of the density", "program": "our DFT code", "known_error": "In our tests on over 100 crystals, our DFT code's and VASP's mean charges of an element differed by 0.01 e in the median, and by about 0.3 e at most, in perchlorates, where our DFT code's match a calculation with all the electrons."}, "notes": ["Sites are numbered by element in the order of the structure's list, and are given only where an element's atoms differ by 0.05 e or more.", "A Bader charge is not an oxidation state: in a salt it's usually smaller, and in an alloy it also counts how the atoms share the space.", "Our own script averages the atoms' charges, and gives any maximum of the density on a bond between two like atoms of a non-metal or metalloid to those atoms.", "Electrons between the atoms, as in an electride, count as an atom's unless the density has a maximum there."], "caution": "The crystal's structure or ground state is in some doubt; see the notes after the results.", "structure": {"cell": {"a": 8.182, "c": 3.419}, "sites": [["Zr", "3f", 0.3954, 0, 0], ["Zr", "3g", 0.7484, 0, 0.5], ["Rh", "1a", 0, 0, 0], ["In", "2d", "1/3", "2/3", 0.5]], "relaxed_in": "r²SCAN", "starting_structure": "a calculated one from the Alexandria database"}, "values": {"mean_charges_e": {"Zr": 0.94, "Rh": -2.41, "In": -1.61}, "charges_of_unlike_sites_e": {"Zr1": 0.88, "Zr2": 1.0}, "mean_basin_volumes_Å3": {"Zr": 18.9, "Rh": 26.3, "In": 29.2}}, "ground_state": {"method": "r²SCAN", "program": "our DFT code", "energy_above_hull_meV_per_atom": 19, "magnetic_order": "ferromagnetic", "kind_of_order_is_decided_in_this_method": false}, "notes_on_the_results": {"notes": ["The remaining notes are on the crystal's structure and ground state.", "The magnetic order is undecided, since the lowest states are too close to rank with confidence. DFT often gives a metal weak moments that the real one lacks, so this one's may not be real."]}, "run_times": {"this_property": ["Our DFT code, r²SCAN single point with Bader charges (9 atoms, 540 k-points, spin-polarised): 1.8 min on 4 vCPUs (AMD EPYC)."]}}